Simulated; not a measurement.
{"formula": "KCuThSeS2", "space_group": "Cmcm", "property": "refractive index and optical absorption", "method": {"name": "r²SCAN+rVV10 by independent particles, moved to HSE06's gap, without excitons, local fields, phonons or spin–orbit coupling", "program": "dft", "known_error": "In our tests on 54 crystals with direct gaps over 1.2 eV, it missed the refractive index measured below the gap by 3% on average, while Abbe numbers were about a quarter too high, and absorption near the edge was often only half the measured."}, "notes": ["The onsets share the error of HSE06's gap. In our tests on 80 compounds of Cu or Ag, HSE06 missed the measured gap by 0.35 eV on average, and was usually too narrow.", "Coordinates of k are in the reciprocal axes of the conventional cell.", "The remaining notes are on the crystal's structure and ground state.", "r²SCAN+rVV10 puts Cu's and Ag's filled d levels too high, so such a compound's gap is typically 0.6 to 1.1 eV too narrow, and can close."], "structure": {"cell": {"a": 4.097, "b": 14.015, "c": 10.794}, "sites": [["K", "4c", 0, 0.2436, 0.25], ["Cu", "4c", 0, 0.5289, 0.25], ["Th", "4a", 0, 0, 0], ["Se", "4c", 0, 0.9236, 0.25], ["S", "8f", 0, 0.378, 0.5738]], "relaxed_in": "r²SCAN+rVV10", "starting_structure": "a calculated one from the Open Quantum Materials Database"}, "values": {"refractive_index_at_long_wavelengths": 2.34, "electronic_permittivity": 5.48, "refractive_index_at_589_nm": 2.48, "refractive_index_at_589_nm_by_polarisation": {"along a": 2.55, "along b": 2.28, "along c": 2.6}, "birefringence_at_long_wavelengths": 0.252, "birefringence_at_589_nm": 0.321, "abbe_number": 12, "onset_of_direct_absorption_at_1_per_μm_eV": 3.23, "onset_above_band_gap_eV": 0.47, "onset_of_direct_absorption_at_10_per_μm_eV": 3.73, "direct_absorption_at_589_nm_per_μm": 0, "efficiency_of_an_ideal_solar_cell_0.5_μm_thick_by_direct_absorption_percent": 2.5}, "ground_state": {"method": "r²SCAN+rVV10", "program": "dft", "energy_above_hull_meV_per_atom": 5, "magnetic_order": "none"}, "notes_on_the_results": {"notes": ["Every transition is moved up by 0.66 eV, which makes the least direct gap 2.78 eV, as in HSE06. That is also its band gap, to within 0.02 eV.", "The transition across r²SCAN+rVV10's least direct gap, at the zone-boundary point k = (0, 1, 0), is forbidden or nearly so: its Kane energy 2|p|²/m is under 0.01 eV. The first transition at that point whose mean Kane energy is 1 eV or more lies 0.75 eV higher.", "Direct absorption that is under 1 per μm, but can still matter in a thick piece, begins at the least direct gap of 2.78 eV.", "Some polarisation reaches 1 per μm at 3.13 eV, and at 3.51 eV all of them do, a spread of 0.38 eV. By axis, it is first reached at 3.51 eV along a, 3.13 eV along b and 3.33 eV along c.", "Up to 10 eV, the mean ε₂, smoothed by 0.1 eV, has peaks of 9.2 at 4.3 eV, 6.7 at 6.5 eV and 6.6 at 9.0 eV.", "Sunlight (AM1.5G) offers 3.4 mA/cm² above the band gap of 2.76 eV, of which a film 500 nm thick on a mirror, with no reflection at its front, absorbs 1.1. With only the radiative loss of a perfect absorber with that gap, a film's efficiency would be 2.5%."]}, "run_times": {"this_property": ["HSE06 single point (12 atoms, 48 k-points): 27 s on 16 vCPUs (Intel Xeon).", "r²SCAN+rVV10 single point with independent-particle optics (12 atoms, 81 k-points, 149 bands, k·p interpolation between the k-points): 2.4 min on 4 vCPUs (Intel Xeon).", "r²SCAN+rVV10 single point with independent-particle optics (12 atoms, 81 k-points, 1 k-point for the optics, 46 empty bands): 58 s on 4 vCPUs (Intel Xeon).", "Together these used 21 vCPU-minutes."]}}